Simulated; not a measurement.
{"formula": "Mn2IrGe", "space_group": "P4/mmm", "property": "orbital make-up of the electronic states", "method": {"name": "r²SCAN, with Löwdin's projections of the states", "program": "our DFT code", "known_error": "In our tests on 61 crystals, our DFT code and VASP agreed within 0.05 eV on a centre and 1 point on a share nine times in ten, but another choice of orbitals often changes a share by 10 to 60% of itself, and typically moves a centre by 0.1 eV, or by 0.3 for an early metal's d and 0.7 for a metal's p."}, "notes": ["Our DFT code projects the states on free atoms' orbitals, made orthogonal by Löwdin's method, and our own script averages over energy, so counts and shares are approximate.", "A shell's centre is the mean energy of the middle 80% of its filled states, over all its element's atoms, and its marks are the means around their 10% and 90% points. Its count includes its share of the bonds, so a formally empty shell has one too.", "Energies are from the Fermi level, and states are counted down to −12 eV, or −17 for Ge 4s and Ge 4p. A shell may have gaps between its marks, so its centre is a mean and needn't be a level. Weight in a distant band can pull a mark far out, and the centre too.", "Densities of states are of both spins, and are converged to about 5%, except beside narrow peaks and in dips. Those at the Fermi level are averaged over about 0.1 eV, so beside a steep edge they take in its tail.", "The rest of the states lies in shells that aren't named, such as most elements' outer s, or in no orbital, as between the atoms. Most metals' empty p shells aren't projected on, so their neighbours' counts and shares take in part of that weight.", "These states are calculated without spin–orbit coupling, which would split Ir 5d.", "The remaining notes are on the crystal's structure and ground state.", "r²SCAN can give a metal moments that are too large, or that the real one lacks, and can choose the wrong order.", "r²SCAN's large moments on Mn made several metals' volumes over 5% too large in our tests."], "caution": "The crystal's structure or ground state is in some doubt; see the notes after the results.", "structure": {"cell": {"a": 3.827, "c": 3.843}, "sites": [["Mn", "2e", 0, 0.5, 0.5], ["Ir", "1a", 0, 0, 0], ["Ge", "1c", 0.5, 0.5, 0]], "relaxed_in": "r²SCAN", "starting_structure": "a calculated one from the Alexandria database"}, "values": {"filled_shells": {"Mn 3d": {"electrons_per_atom": 5.6, "centre_eV": -3.02, "lower_mark_eV": -5.0, "upper_mark_eV": -1.1}, "Ir 5d": {"electrons_per_atom": 8.1, "centre_eV": -3.1, "lower_mark_eV": -5.4, "upper_mark_eV": -1.1}, "Ge 4s": {"electrons_per_atom": 1.5, "centre_eV": -9.67, "lower_mark_eV": -11.3, "upper_mark_eV": -3.3}, "Ge 4p": {"electrons_per_atom": 3.2, "centre_eV": -4.47, "lower_mark_eV": -6.8, "upper_mark_eV": -1.0}}, "states_at_the_fermi_level_per_eV_per_atom": 0.36, "mean_states_per_eV_per_atom_in_ranges_from_the_fermi_level": {"−1.5 to 0 eV": 0.68, "−0.3 to 0 eV": 0.52, "0 to 0.3 eV": 0.3, "0 to 1.5 eV": 0.52}, "shares_at_the_fermi_level_percent": {"Mn 3d": 43, "Ir 5d": 26, "Ge 4p": 15, "Ge 4s": 3, "the rest": 13}, "states_at_the_fermi_level_per_eV_per_atom_of_its_element": {"Mn 3d": 0.31, "Ir 5d": 0.37, "Ge 4s": 0.036, "Ge 4p": 0.22}}, "ground_state": {"method": "r²SCAN", "program": "our DFT code", "energy_above_hull_meV_per_atom": 17, "magnetic_order": "antiferromagnetic"}, "notes_on_the_results": {"notes": ["Within 1.5 eV of the Fermi level the density of states, per eV and atom and averaged over about 0.1 eV, is highest (1.36) at the lower end of that range. Within 1.5 eV of the Fermi level it is lowest (0.30) at +0.10 eV.", "The remaining notes are on the crystal's structure and ground state.", "In its magnetic order, a distortion shifts atoms by up to 0.02 Å, which is averaged out in the structure that is given."]}, "run_times": {"this_property": ["Our DFT code, r²SCAN single point with density of states (16 atoms, 225 k-points, 1,377-point k-mesh for the density of states, spin-polarised): 37 s on 16 vCPUs (AMD EPYC)."]}}